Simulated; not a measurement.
{"formula": "Co2TaTe6", "space_group": "C2/m", "property": "Bader charges", "method": {"name": "r²SCAN+rVV10, with Bader's analysis of the density", "program": "our DFT code", "known_error": "In our tests on over 100 crystals, our DFT code's and VASP's mean charges of an element differed by 0.01 e in the median, and by about 0.3 e at most, in perchlorates, where our DFT code's match a calculation with all the electrons."}, "notes": ["Sites are numbered by element in the order of the structure's list, and are given only where an element's atoms differ by 0.05 e or more.", "A Bader charge is not an oxidation state: in a salt it's usually smaller, and in an alloy it also counts how the atoms share the space.", "Our own script averages the atoms' charges, and gives any maximum of the density on a bond between two like atoms of a non-metal or metalloid to those atoms.", "Electrons between the atoms, as in an electride, count as an atom's unless the density has a maximum there.", "The values leave out spin–orbit coupling."], "values": {"mean_charges_e": {"Co": 0.13, "Ta": 1.36, "Te": -0.27}, "charges_of_unlike_sites_e": {"Te1": -0.34, "Te2": 0.01, "Te3": -0.47}, "mean_basin_volumes_Å3": {"Co": 11.9, "Ta": 15.3, "Te": 31.3}}, "structure": {"cell": {"a": 13.595, "b": 3.676, "c": 10.504, "beta": 120.15}, "sites": [["Co", "4i", 0.3445, 0, 0.6831], ["Ta", "2a", 0, 0, 0], ["Te", "4i", 0.0083, 0, 0.2676], ["Te", "4i", 0.3055, 0, 0.4183], ["Te", "4i", 0.3249, 0, 0.9128]], "relaxed_in": "r²SCAN+rVV10", "starting_structure": "a calculated one from the Open Quantum Materials Database"}, "ground_state": {"method": "r²SCAN+rVV10", "program": "our DFT code", "energy_above_hull_meV_per_atom": 44, "magnetic_order": "none"}, "run_times": {"this_property": ["Our DFT code, r²SCAN+rVV10 single point with Bader charges (9 atoms, 432 k-points): 22 s on 16 vCPUs (AMD EPYC)."]}}